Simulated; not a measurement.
{"formula": "V3Cr2", "space_group": "I4/mmm", "property": "orbital make-up of the electronic states", "method": {"name": "r²SCAN, with Löwdin's projections of the states", "program": "our DFT code", "known_error": "In our tests on 61 crystals, our DFT code and VASP agreed within 0.05 eV on a centre and 1 point on a share nine times in ten, but another choice of orbitals often changes a share by 10 to 60% of itself, and typically moves a centre by 0.1 eV, or by 0.3 for an early metal's d and 0.7 for a metal's p."}, "notes": ["Our DFT code projects the states on free atoms' orbitals, made orthogonal by Löwdin's method, and our own script averages over energy, so counts and shares are approximate.", "A shell's centre is the mean energy of the middle 80% of its filled states, over all its element's atoms, and its marks are the means around their 10% and 90% points. Its count includes its share of the bonds, so a formally empty shell has one too.", "Energies are from the Fermi level, and states are counted down to −17 eV. A shell may have gaps between its marks, so its centre is a mean and needn't be a level. Weight in a distant band can pull a mark far out, and the centre too.", "Densities of states are of both spins, and are converged to about 5%, except beside narrow peaks and in dips. Those at the Fermi level are averaged over about 0.1 eV, so beside a steep edge they take in its tail.", "The rest of the states lies in shells that aren't named, such as most elements' outer s, or in no orbital, as between the atoms. Most metals' empty p shells aren't projected on, so their neighbours' counts and shares take in part of that weight.", "The remaining notes are on the crystal's structure and ground state.", "r²SCAN puts the magnetic metals Cr, Fe and Co too low in energy beside many of their compounds, so one that has been made can seem unstable, most of all where that element is among its competing phases.", "r²SCAN can give a metal moments that are too large, or that the real one lacks, and can choose the wrong order."], "structure": {"cell": {"a": 2.929, "c": 14.729}, "sites": [["V", "2a", 0, 0, 0], ["V", "4e", 0, 0, 0.1969], ["Cr", "4e", 0, 0, 0.4]], "relaxed_in": "r²SCAN", "starting_structure": "a calculated one from the Alexandria database"}, "values": {"filled_shells": {"V 3d": {"electrons_per_atom": 3.9, "centre_eV": -1.52, "lower_mark_eV": -3.1, "upper_mark_eV": -0.3}, "Cr 3d": {"electrons_per_atom": 5.2, "centre_eV": -1.61, "lower_mark_eV": -3.1, "upper_mark_eV": -0.4}}, "states_at_the_fermi_level_per_eV_per_atom": 0.96, "mean_states_per_eV_per_atom_in_ranges_from_the_fermi_level": {"−1.5 to 0 eV": 1.7, "−0.3 to 0 eV": 1.32, "0 to 0.3 eV": 0.8, "0 to 1.5 eV": 0.58}, "shares_at_the_fermi_level_percent": {"V 3d": 56, "Cr 3d": 29, "the rest": 15}, "states_at_the_fermi_level_per_eV_per_atom_of_its_element": {"V 3d": 0.9, "Cr 3d": 0.68}}, "ground_state": {"method": "r²SCAN", "program": "our DFT code", "energy_above_hull_meV_per_atom": 19, "magnetic_order": "ferrimagnetic"}, "notes_on_the_results": {"notes": ["Within 1.5 eV of the Fermi level the density of states, per eV and atom and averaged over about 0.1 eV, is highest (2.00) at −0.75 eV. It stays above half of that from −1.98 to −0.03 eV, which reaches beyond those 1.5 eV. Within 1.5 eV of the Fermi level it is lowest (0.34) at +0.85 eV."]}, "run_times": {"this_property": ["Our DFT code, r²SCAN single point with density of states (5 atoms, 12×12×12 k-mesh, 23×23×23 k-mesh for the density of states, spin-polarised): 37 s on 16 vCPUs (AMD EPYC)."]}}